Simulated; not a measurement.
{"formula": "Rh2AgSi", "space_group": "P4/mmm", "property": "plasma frequency and Fermi velocity", "method": {"name": "r²SCAN", "program": "The DFT code and BoltzTraP2 26.3.1", "known_error": "In our tests on 28 metals, its plasma frequencies missed the measured ones by 13% in the median and were mostly too high, most of all in the magnets Fe and FeSn, at 1.7 and 2.6 times the measured."}, "notes": ["BoltzTraP2 interpolated the bands from 324 irreducible k-points. The sums over the Fermi surface are at 300 K, without spin–orbit coupling. The plasma frequency is Drude's, unscreened. All electrons are taken to have one mean free path λ, which isn't calculated. Correlations that make electrons heavier are left out."], "values": {"plasma_frequency_eV": 5.54, "rms_fermi_velocity_1e5_m_per_s": 5.95, "resistivity_times_mean_free_path_1e-16_ohm_m2": 10.8, "lowest_plasma_frequency_eV": 4.51, "highest_plasma_frequency_eV": 5.99, "resistivity_times_mean_free_path_along_best_axis_1e-16_ohm_m2": 9.25, "resistivity_times_mean_free_path_along_worst_axis_1e-16_ohm_m2": 16.3}, "structure": {"cell": {"a": 2.868, "c": 6.839}, "sites": [["Rh", "2g", 0, 0, 0.2983], ["Ag", "1c", 0.5, 0.5, 0], ["Si", "1d", 0.5, 0.5, 0.5]], "relaxed_in": "r²SCAN", "starting_structure": "a calculated one from the Alexandria database"}, "ground_state": {"method": "r²SCAN", "program": "dft", "energy_above_hull_meV_per_atom": 80, "magnetic_order": "none"}, "notes_on_the_results": {"notes": ["The plasma frequency is 5.99 eV in the ab plane and 4.51 along c, with a root mean square of 5.54. On their own k-mesh, these sums have 0.47 states per eV and atom at the Fermi level.", "The resistivity times λ is 9.25 × 10⁻¹⁶ Ω m² in the ab plane and 16.3 along c, with a harmonic mean of 10.8."]}, "run_times": {"this_property": ["r²SCAN single point with band energies, 3 runs (4 atoms, 768 k-points): from 10 s (bands at 135 k-points) to 15 s (bands at 320 k-points) on 4 vCPUs (Intel Xeon), summing to 36 s.", "BoltzTraP2, band interpolation and Boltzmann transport, 2 runs (4 atoms, 6 bands): 15 s (135 irreducible k-points) and 17 s (324 irreducible k-points) on 4 vCPUs (AMD EPYC).", "Together these used 4.5 vCPU-minutes."]}}